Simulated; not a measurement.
{"series": "Guests making the same hops into vacancies of amorphous Ta₃₉Al₁₄N₄₇, in which only the guest changes", "guest": "Sn", "host": "amorphous Ta₃₉Al₁₄N₄₇", "what": "One Sn atom on a site of Ta, hopping into a vacancy of that site's element beside it. A real glass needn't diffuse by vacancies, which can close up, above all when it's warm.", "method": "Plane-wave PAW DFT in our DFT code, in neutral cells at the host's own lattice, with a Gaussian smearing of 0.1 eV and no vibrational terms. r²SCAN relaxed the atoms to about 0.025 eV/Å, and ran climbing-image elastic bands to 0.06, at the one k-point (¼, ¼, ¼) and without the program's default test that a top has only one unstable direction. Its energies are single points with a search for lower electronic states, on a shifted 2×2×2 mesh, with a smooth cutoff centred on 510 eV, and are extrapolated to no smearing. PBEsol and RPBE have the same structures, scaled to the host's volume in that functional, with no relaxation or search of their own, so a very low barrier can come out negative. They start from r²SCAN's state, or for a foreign guest from V to Ni afresh, with a moment on it.", "search": "The learned potential PET-MAD-S 1.6 tried 24 random vacancies, each with up to three of its nearest like atoms. 22 stayed open at both ends of a hop with a barrier, and each took its easiest such hop. r²SCAN ran 12 of them for the host's own atom, and these are among those that it confirmed. So they aren't a fair sample of all its sites, and probably favour that atom over a guest. A guest starts from that atom's band. The potential also relaxed three bowed paths for it, and r²SCAN ran the lowest that went another way, if that was about as low. Other neighbours' hops, and the vacancy's way back round the guest, weren't tried.", "definitions": "The substitution energy is that of exchanging a host atom for the guest, with both elements as reservoirs. It and the binding count from any lower state to which the host relaxed once its atom was put back (host_settled_by_eV). A vacancy's formation energy is against its own element too. The binding is positive where the guest makes the vacancy cheaper to form. The barrier is the path's top over its start. The activation over the host's own atom is the guest's barrier, less that atom's on the same hop and less the binding. An element's reference is its crystal, relaxed in each functional: white (β) Sn; body-centred cubic Ta. A rate is (kT/h) exp(−barrier/kT), with that prefactor assumed, for a guest that is already at the start. It ignores the hop back, and so is no rate of diffusion. Neighbours lie within 0.45 Å of the sum of the two covalent radii. Charges and volumes are Bader's, and are null where the program warned of unstable basins at or beside the guest, and for Be, whose charges proved erratic. Moments are Hirshfeld's, and in a host that is otherwise no magnet a small one on the cell alone may be an artefact. atoms_near lists those within 3.6 Å of the guest, by their x, y and z from it in Å. band is at the one k-point, and gives each image's distance of the guest from its start in Å, and its energy in eV. Of the other bands, an unfinished one was usually stopped as too high, so its top is no saddle, and one to no well ends under 0.05 eV below its top. band's_warnings are the program's own codes. estimated_change_at_a_relaxed_volume_eV comes from the pressures and the bulk modulus, and isn't included in any value.", "lab_check": "This sort of host hasn't been checked. In metallic glasses, changes between guests in the main method's mean activation over the host's own atom missed those in measured activation energies of diffusion by 105% of their size.", "known_errors": "Sites differ, and one guest's barriers in one host scatter by a median 60% of their mean. A missed path leaves a barrier too high. Twice as many bowed paths from another seed moved 48 barriers by a mean of 0.000 eV (0.0% of their mean size). Going from the one k-point to the mesh moved 1309 barriers of voids and vacancies by a mean of 0.05 eV (5% of their mean size), and a 3×3×3 mesh then moved 16 voids' barriers by a mean of 0.02 eV (1% of their mean size). VASP's r²SCAN, on the same structures, differed from 23 barriers by a mean of 0.005 eV (0.5% of their mean size). The test of a top's order left 13 voids' barriers unchanged, 12 of them in metallic glasses. Three more, in trial cells of nitrides, gave no comparison, as the repeat found a lower start. No larger cell was tried.", "the_host": {"cells": "3 periodic cells with no surface, chosen from four or five for a low energy and no strong Bragg peak, though so small a cell can be partly ordered or demixed. Learned potentials quenched them from the melt (NEP89, under 1 GPa, at about 500 and 600 K/ps; PET-MAD-S 1.6 at about 200 K/ps), with springs to keep hot anions from pairing. The learned PET-MAD-S 1.6 annealed each briefly and kept whichever of 430 or more local disturbances, swaps of unlike atoms among them, lowered it, and r²SCAN relaxed it to about zero stress. Such a glass can still settle further, and a deposited film can be more porous, less pure or crystalline.", "atoms_in_a_cell": {"Al": 16, "N": 52, "Ta": 44}, "in_r²SCAN_without_spin": {"density_g_cm3": 11.05, "one_cell's_rough_bulk_modulus_GPa": 220, "states_at_the_Fermi_level_per_eV_and_atom": 0.23}}, "over_the_hops": {"on_Ta_sites": {"substitution_energy_eV": {"count": 4, "mean": {"r²SCAN": 3.06, "PBEsol": 3.06, "RPBE": 2.85}, "r²SCAN's_range": [2.33, 4.04], "r²SCAN's_standard_error": 0.38, "methods'_agreement_beyond_0.05_eV": {"on_each_member's_sign": {"agree": 4, "disagree": 0}, "on_each_pair's_order": {"agree": 6, "disagree": 0}}}, "binding_to_the_vacancy_eV": {"count": 4, "mean": {"r²SCAN": 0.13, "PBEsol": 0.19, "RPBE": 0.08}, "r²SCAN's_range": [-0.36, 0.99], "r²SCAN's_standard_error": 0.3, "methods'_agreement_beyond_0.05_eV": {"on_each_member's_sign": {"agree": 3, "disagree": 0, "too_close_to_tell": 1}, "on_each_pair's_order": {"agree": 3, "disagree": 2, "too_close_to_tell": 1}}}, "barrier_eV": {"count": 4, "mean": {"PBEsol": 0.53, "RPBE": 0.55}, "r²SCAN's_range": [0.19, 1.02], "r²SCAN's_standard_error": 0.2, "methods'_agreement_beyond_0.05_eV": {"on_each_member's_sign": {"agree": 4, "disagree": 0}, "on_each_pair's_order": {"agree": 4, "disagree": 0, "too_close_to_tell": 2}}}, "activation_over_the_host's_own_atom_eV": {"count": 4, "mean": {"r²SCAN": -1.03, "PBEsol": -1.17, "RPBE": -0.97}, "r²SCAN's_range": [-2.88, -0.06], "r²SCAN's_standard_error": 0.66, "methods'_agreement_beyond_0.05_eV": {"on_each_member's_sign": {"agree": 3, "disagree": 0, "too_close_to_tell": 1}, "on_each_pair's_order": {"agree": 5, "disagree": 1}}}}}, "hops": [{"hop": 1, "cell": 1, "between_sites_of": "Ta", "barrier_eV": {"PBEsol": 0.84, "RPBE": 0.82}, "end_over_start_eV": {"PBEsol": -0.37, "RPBE": -0.59}, "substitution_energy_eV": {"r²SCAN": 2.59, "PBEsol": 2.53, "RPBE": 2.52}, "binding_to_the_vacancy_eV": {"r²SCAN": -0.13, "PBEsol": -0.19, "RPBE": -0.07}, "activation_over_the_host's_own_atom_eV": {"r²SCAN": -1.05, "PBEsol": -0.94, "RPBE": -1.06}, "barrier_of_the_host's_own_atom_eV": {"r²SCAN": 1.95, "PBEsol": 1.96, "RPBE": 1.94}, "vacancy's_formation_energy_with_no_guest_eV": {"r²SCAN": 3.14, "PBEsol": 3.39, "RPBE": 2.72}, "log10_of_the_hop's_rate_per_s": {"100 °C": {"r²SCAN": 2.5, "PBEsol": 1.6, "RPBE": 1.9, "spread": 0.9}, "400 °C": {"r²SCAN": 7.4, "PBEsol": 6.9, "RPBE": 7.0, "spread": 0.5}}, "in_r²SCAN": {"with_no_vacancy": {"distance_from_the_site_Å": 0.3, "neighbours": {"Ta": {"count": 11, "shortest_Å": 2.9, "mean_Å": 3.1}}, "charge_e": -0.33, "volume_Å³": 22.2, "moment_μB": 0.0}, "at_the_start": {"neighbours": {"N": {"count": 1, "shortest_Å": 2.51, "mean_Å": 2.51}, "Ta": {"count": 10, "shortest_Å": 2.96, "mean_Å": 3.1}}, "charge_e": -0.12, "volume_Å³": 22.8, "moment_μB": 0.0}, "at_the_top": {"neighbours": {"Al": {"count": 1, "shortest_Å": 2.81, "mean_Å": 2.81}, "N": {"count": 3, "shortest_Å": 2.19, "mean_Å": 2.23}, "Ta": {"count": 4, "shortest_Å": 2.77, "mean_Å": 2.95}}, "charge_e": 1.0, "volume_Å³": 18.6, "moment_μB": 0.0, "atoms_near": "N -1.26 -1.48 -1.02; N -1.56 -0.26 1.57; N 1.46 -0.93 -1.49; Ta 1.16 2.49 0.39; Ta -1.17 1.71 1.90; Al 1.42 0.71 -2.31; N -0.26 1.32 -2.58; Ta -2.03 -2.08 0.82; Ta 0.28 -2.51 -1.97; N 2.33 -1.93 1.38; N 2.57 1.97 -1.51"}, "moving_most_across_the_top": "the guest", "at_the_end": {"neighbours": {"Al": {"count": 2, "shortest_Å": 3.0, "mean_Å": 3.01}, "N": {"count": 2, "shortest_Å": 2.29, "mean_Å": 2.3}, "Ta": {"count": 6, "shortest_Å": 2.82, "mean_Å": 2.99}}, "charge_e": 0.44, "volume_Å³": 19.1, "moment_μB": 0.0}, "jump_Å": 3.54, "neighbours_left_behind": 10, "other_atoms_that_moved_over_1_Å": [], "band": [[0.0, 0.0], [0.1, 0.1], [0.6, 0.45], [1.3, 0.8], [2.0, 0.53], [2.7, 0.14], [3.2, -0.34], [3.5, -0.51]], "moved_with_spin": false, "rise_in_the_cell's_pressure_from_start_to_top_GPa": -0.07, "estimated_change_at_a_relaxed_volume_eV": {"barrier": 0.0}}}, {"hop": 2, "cell": 1, "between_sites_of": "Ta", "barrier_eV": {"r²SCAN": 0.28, "PBEsol": 0.2, "RPBE": 0.36}, "end_over_start_eV": {"r²SCAN": -1.94, "PBEsol": -1.96, "RPBE": -1.59}, "substitution_energy_eV": {"r²SCAN": 3.27, "PBEsol": 3.34, "RPBE": 3.05}, "binding_to_the_vacancy_eV": {"r²SCAN": -0.36, "PBEsol": -0.13, "RPBE": -0.36}, "activation_over_the_host's_own_atom_eV": {"r²SCAN": -0.13, "PBEsol": -0.34, "RPBE": -0.02}, "barrier_of_the_host's_own_atom_eV": {"r²SCAN": 0.77, "PBEsol": 0.67, "RPBE": 0.74}, "vacancy's_formation_energy_with_no_guest_eV": {"r²SCAN": 3.38, "PBEsol": 4.07, "RPBE": 2.87}, "log10_of_the_hop's_rate_per_s": {"100 °C": {"r²SCAN": 9.1, "PBEsol": 10.1, "RPBE": 8.0, "spread": 2.1}, "400 °C": {"r²SCAN": 11.1, "PBEsol": 11.6, "RPBE": 10.4, "spread": 1.2}}, "in_r²SCAN": {"with_no_vacancy": {"distance_from_the_site_Å": 0.4, "neighbours": {"Al": {"count": 2, "shortest_Å": 2.81, "mean_Å": 2.91}, "N": {"count": 2, "shortest_Å": 2.25, "mean_Å": 2.26}, "Ta": {"count": 7, "shortest_Å": 2.81, "mean_Å": 3.1}}, "charge_e": 0.43, "volume_Å³": 18.5, "moment_μB": 0.0}, "at_the_start": {"neighbours": {"Al": {"count": 2, "shortest_Å": 2.86, "mean_Å": 2.86}, "N": {"count": 4, "shortest_Å": 2.23, "mean_Å": 2.27}, "Ta": {"count": 6, "shortest_Å": 2.91, "mean_Å": 3.18}}, "charge_e": 1.32, "volume_Å³": 15.6, "moment_μB": 0.0}, "at_the_top": {"neighbours": {"Al": {"count": 2, "shortest_Å": 2.8, "mean_Å": 2.92}, "N": {"count": 5, "shortest_Å": 2.1, "mean_Å": 2.2}, "Ta": {"count": 5, "shortest_Å": 3.01, "mean_Å": 3.21}}, "charge_e": 1.92, "volume_Å³": 13.4, "moment_μB": 0.0}, "moving_most_across_the_top": "the guest", "at_the_end": {"neighbours": {"Al": {"count": 1, "shortest_Å": 2.81, "mean_Å": 2.81}, "N": {"count": 6, "shortest_Å": 2.14, "mean_Å": 2.18}, "Ta": {"count": 5, "shortest_Å": 3.14, "mean_Å": 3.27}}, "charge_e": 2.21, "volume_Å³": 11.6, "moment_μB": 0.0}, "jump_Å": 2.57, "neighbours_left_behind": 8, "other_atoms_that_moved_over_1_Å": [], "band": [[0.0, 0.0], [0.1, 0.09], [0.3, 0.21], [0.6, 0.37], [1.0, 0.22], [1.4, -0.04], [1.6, -0.11], [1.9, -0.33], [2.2, -1.1], [2.5, -1.75], [2.6, -1.89]], "moved_with_spin": false, "rise_in_the_cell's_pressure_from_start_to_top_GPa": -0.57, "estimated_change_at_a_relaxed_volume_eV": {"barrier": 0.02}}}, {"hop": 3, "cell": 2, "between_sites_of": "Ta", "barrier_eV": {"r²SCAN": 1.02, "PBEsol": 0.84, "RPBE": 0.82}, "substitution_energy_eV": {"r²SCAN": 2.33, "PBEsol": 2.42, "RPBE": 2.1}, "binding_to_the_vacancy_eV": {"r²SCAN": 0.02, "PBEsol": -0.12, "RPBE": -0.18}, "activation_over_the_host's_own_atom_eV": {"r²SCAN": -0.06, "PBEsol": -0.45, "RPBE": -0.13}, "barrier_of_the_host's_own_atom_eV": {"r²SCAN": 1.05, "PBEsol": 1.41, "RPBE": 1.13}, "vacancy's_formation_energy_with_no_guest_eV": {"r²SCAN": 2.57, "PBEsol": 2.83, "RPBE": 1.99}, "log10_of_the_hop's_rate_per_s": {"100 °C": {"r²SCAN": -0.9, "PBEsol": 1.5, "RPBE": 1.8, "spread": 2.7}, "400 °C": {"r²SCAN": 5.5, "PBEsol": 6.8, "RPBE": 7.0, "spread": 1.5}}, "in_r²SCAN": {"with_no_vacancy": {"distance_from_the_site_Å": 0.9, "neighbours": {"Al": {"count": 1, "shortest_Å": 3.01, "mean_Å": 3.01}, "N": {"count": 1, "shortest_Å": 2.16, "mean_Å": 2.16}, "Ta": {"count": 4, "shortest_Å": 2.94, "mean_Å": 3.09}}, "charge_e": 0.71, "volume_Å³": 22.7, "moment_μB": 0.0}, "at_the_start": {"neighbours": {"N": {"count": 2, "shortest_Å": 2.01, "mean_Å": 2.1}, "Ta": {"count": 4, "shortest_Å": 2.99, "mean_Å": 3.13}}, "charge_e": 0.87, "volume_Å³": 21.6, "moment_μB": 0.0}, "at_the_top": {"neighbours": {"N": {"count": 3, "shortest_Å": 1.99, "mean_Å": 2.07}, "Ta": {"count": 4, "shortest_Å": 2.78, "mean_Å": 3.1}}, "charge_e": 1.66, "volume_Å³": 15.8, "moment_μB": 0.0}, "moving_most_across_the_top": "N, 2.7 Å from the guest", "jump_Å": 2.71, "neighbours_left_behind": 2, "other_atoms_that_moved_over_1_Å": [], "band": [[0.0, 0.0], [0.6, 0.48], [1.2, 0.8], [1.6, 0.8], [1.8, 0.96], [1.8, 0.85], [2.2, 0.58], [2.5, 0.23], [2.6, 0.38], [2.6, 0.6], [2.7, 0.54]], "band's_warnings": ["neb_end_point"], "other_bands'_tops_eV": ["1.53"], "moved_with_spin": false, "rise_in_the_cell's_pressure_from_start_to_top_GPa": 0.75, "estimated_change_at_a_relaxed_volume_eV": {"barrier": 0.0}}}, {"hop": 4, "cell": 3, "between_sites_of": "Ta", "doubts": ["Some of these results are doubtful; see the notes after them."], "barrier_eV": {"r²SCAN": 0.19, "PBEsol": 0.23, "RPBE": 0.19}, "substitution_energy_eV": {"r²SCAN": 4.04, "PBEsol": 3.93, "RPBE": 3.75}, "binding_to_the_vacancy_eV": {"r²SCAN": 0.99, "PBEsol": 1.18, "RPBE": 0.92}, "activation_over_the_host's_own_atom_eV": {"r²SCAN": -2.88, "PBEsol": -2.96, "RPBE": -2.69}, "barrier_of_the_host's_own_atom_eV": {"r²SCAN": 2.09, "PBEsol": 2.01, "RPBE": 1.96}, "vacancy's_formation_energy_with_no_guest_eV": {"r²SCAN": 1.34, "PBEsol": 1.52, "RPBE": 1.1}, "log10_of_the_hop's_rate_per_s": {"100 °C": {"r²SCAN": 10.3, "PBEsol": 9.8, "RPBE": 10.3, "spread": 0.5}, "400 °C": {"r²SCAN": 11.7, "PBEsol": 11.5, "RPBE": 11.7, "spread": 0.2}}, "in_r²SCAN": {"with_no_vacancy": {"distance_from_the_site_Å": 0.2, "neighbours": {"N": {"count": 4, "shortest_Å": 2.12, "mean_Å": 2.32}, "Ta": {"count": 8, "shortest_Å": 2.88, "mean_Å": 3.06}}, "charge_e": null, "moment_μB": 0.0}, "at_the_start": {"neighbours": {"N": {"count": 3, "shortest_Å": 2.3, "mean_Å": 2.37}, "Ta": {"count": 8, "shortest_Å": 2.78, "mean_Å": 3.16}}, "charge_e": 0.58, "volume_Å³": 20.1, "moment_μB": 0.0}, "at_the_top": {"neighbours": {"N": {"count": 2, "shortest_Å": 2.24, "mean_Å": 2.26}, "Ta": {"count": 8, "shortest_Å": 2.83, "mean_Å": 3.1}}, "charge_e": 0.41, "volume_Å³": 21.3, "moment_μB": 0.0, "atoms_near": "N -0.53 1.46 1.61; N 1.37 -0.56 -1.75; Ta -2.43 1.09 0.97; N -0.15 -2.66 -1.20; N -1.76 -2.01 1.26; Ta -1.84 0.92 -2.22; Ta 2.98 0.20 -0.53; Ta 1.22 1.14 2.56; Ta 1.84 -2.38 -0.58; Ta -0.17 -1.47 -2.81; Ta 1.98 -1.28 2.20; Ta 1.25 1.11 -2.92; N 2.71 1.87 0.95; N -3.45 0.25 -0.81"}, "moving_most_across_the_top": "the guest", "jump_Å": 2.56, "neighbours_left_behind": 6, "other_atoms_that_moved_over_1_Å": [], "band": [[0.0, 0.0], [0.7, 0.2], [1.6, 0.09], [2.6, -0.25], [2.7, -0.13], [2.5, -0.37], [2.6, -0.87], [2.5, -0.98], [2.5, -0.33], [2.5, -0.2], [2.6, -0.19]], "band's_warnings": ["neb_end_point"], "moved_with_spin": false, "rise_in_the_cell's_pressure_from_start_to_top_GPa": 0.19, "estimated_change_at_a_relaxed_volume_eV": {"barrier": 0.0}}, "notes_on_the_results": {"doubts": ["Between its ends the band dips 0.8 eV below both, so the barrier isn't that of leaving the lowest state on the way."]}}], "run_times": ["r²SCAN relaxations and elastic bands in our DFT code, for a hop into a vacancy, 4 runs (111 atoms): 35 to 70 s each on one H200.", "searches for lower electronic states, and single points in r²SCAN, PBEsol and RPBE, in our DFT code, 7 runs (111 to 112 atoms): 40 to 117 s each on one H200.", "a search for paths on the learned potential PET-MAD-S 1.6, 4 runs (111 atoms): 404 to 699 s each on 4 vCPUs (AMD EPYC, Intel Xeon).", "r²SCAN relaxations and elastic bands in our DFT code, for a hop into a vacancy, 4 runs (111 atoms): 34 to 166 s each on one H100.", "searches for lower electronic states, and single points in r²SCAN, PBEsol and RPBE, in our DFT code, 8 runs (111 to 112 atoms): 37 to 127 s each on one H100.", "r²SCAN relaxations in our DFT code, of a guest on the host's site, 4 runs (112 atoms): 272 to 367 s each on 8 vCPUs (AMD EPYC 9755).", "r²SCAN relaxation of an element's crystal in our DFT code, 2 runs (1 to 2 atoms): 11 to 33 s each on 8 vCPUs (AMD EPYC).", "PBEsol relaxation of an element's crystal in our DFT code, 2 runs (1 to 2 atoms): 8 to 26 s each on 8 vCPUs (AMD EPYC).", "RPBE relaxation of an element's crystal in our DFT code, 2 runs (1 to 2 atoms): 9 to 28 s each on 8 vCPUs (AMD EPYC)."]}